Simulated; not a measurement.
{"formula": "PtCuZn4", "space_group": "C2/m", "property": "relaxed structure and formation energy", "method": {"name": "r²SCAN", "program": "our DFT code", "known_error": "On alloys and other crystals with few anions or none in our tests, it missed measured formation enthalpies by 0.05 eV per atom and volumes by 1.5% on average. Its competing phases and elements may have used any of our builds. Put on one zero, their energies agreed within 0.13 meV per atom in nine of ten, but about one magnetic run in fifty ended in another state."}, "notes": ["A learned potential took the relaxation's first steps, and DFT finished it. No distortion of lower symmetry was looked for, except any that an order of spins or orbitals brings, so the crystal may be unstable against one.", "The values with spin–orbit coupling rest on a further run, with no atom moved. All the others leave it out. In our tests on six compounds, our DFT code and VASP differed by 0.01 eV per atom on average in the coupling's effect on the formation energy.", "The hull is built from a list of measured and predicted phases of these elements, in the same method. Most of those were relaxed by a learned potential and then loosely by DFT, which in a few left the potential's cell as it was.", "In our tests the cohesive energies of 22 transition metals missed by 0.4 eV per atom on average, and a compound carries its elements' errors in proportion.", "The states at the Fermi level are averaged over about 0.1 eV.", "A label such as Zn1 counts that element's sites, in the structure's order.", "The formation energy is relative to fcc Pt, fcc Cu and hcp Zn.", "Our list of phases has no other structure of this formula, so none was compared."], "values": {"formation_energy_eV_per_atom": -0.277, "energy_above_hull_meV_per_atom": 54, "cohesive_energy_eV_per_atom": 2.85, "band_gap_eV": 0.0, "states_at_fermi_level_per_eV_per_atom": 0.28, "unenhanced_sommerfeld_coefficient_mJ_per_K2_per_mol_of_atoms": 0.66, "density_g_per_cm3": 10.62, "volume_Å3_per_atom": 13.55, "magnetic_order": "none", "formation_energy_with_spin_orbit_eV_per_atom": -0.265, "band_gap_with_spin_orbit_eV": 0.0, "states_at_fermi_level_with_spin_orbit_per_eV_per_atom": 0.28, "dimensions_of_bonding": 3, "is_polar": false, "nearest_neighbours_Å": {"Cu–Zn": 2.62, "Pt–Zn": 2.65}, "neighbours": {"Pt": "10 Zn (4 at 2.65, 4 at 2.66 and 2 at 2.72 Å) and 2 Cu at 2.74 Å [cuboctahedron]", "Cu": "10 Zn (4 at 2.62, 4 at 2.63 and 2 at 2.74 Å) and 2 Pt at 2.74 Å [cuboctahedron]", "Zn1": "2 Cu at 2.63 Å, 3 Pt (2 at 2.66 and 1 at 2.72 Å) and 7 Zn at 2.67 to 2.80 Å [cuboctahedron]", "Zn2": "3 Cu (2 at 2.62 and 1 at 2.74 Å), 7 Zn at 2.65 to 2.80 Å and 2 Pt at 2.65 Å [cuboctahedron]"}, "shortest_distances_of_other_pairs_Å": {"Pt–Pt": 3.65, "Cu–Cu": 3.65}, "lowest_mixture_of_other_formulas": [{"formula": "PtZn3", "space_group": "I4/mmm", "share_of_atoms": 0.667, "formation_energy_eV_per_atom": -0.441, "structure_is_from": "the Materials Project"}, {"formula": "Cu5Zn8", "space_group": "I-43m", "share_of_atoms": 0.228, "formation_energy_eV_per_atom": -0.126, "structure_is_from": "the Materials Project"}, {"formula": "Cu3Zn", "space_group": "Pm-3m", "share_of_atoms": 0.105, "formation_energy_eV_per_atom": -0.076, "structure_is_by_analogy": true}], "energy_above_that_mixture_meV_per_atom": 54}, "structure": {"cell": {"a": 8.578, "b": 3.649, "c": 5.483, "beta": 108.67}, "sites": [["Pt", "2a", 0, 0, 0], ["Cu", "2c", 0, 0, 0.5], ["Zn", "4i", 0.335, 0, 0.1726], ["Zn", "4i", 0.337, 0, 0.6629]], "relaxed_in": "r²SCAN", "before_relaxation": {"source": "a calculated one from the Alexandria database", "space_group": "C2/m", "cell": {"a": 8.68, "b": 3.737, "c": 5.526, "beta": 108.81}, "sites": [["Pt", "2a", 0, 0, 0], ["Cu", "2c", 0, 0, 0.5], ["Zn", "4i", 0.3347, 0, 0.171], ["Zn", "4i", 0.3368, 0, 0.6628]]}}, "notes_on_the_results": {"notes": ["No lower state came from starting with parallel or opposed spins."]}, "run_times": {"relaxation_and_ground_state": ["The learned potential PET-MAD, first guess at the structure, which DFT may not use (6 atoms): 11 s on 4 vCPUs (AMD EPYC).", "Our DFT code, r²SCAN single point, 7 runs (6 atoms): from 8 s (450 k-points, light settings) to 17 s (450 k-points, spin-polarised, light settings) on 4 vCPUs (AMD EPYC), summing to 83 s.", "Our DFT code, r²SCAN single point, 5 runs: from 8 s to 11 s (both of those: 12 atoms, 200 k-points, spin-polarised, light settings) on 16 vCPUs (AMD EPYC), summing to 49 s.", "Our DFT code, r²SCAN relaxation, 2 runs (6 atoms): 8 s (480 k-points, 5 steps) and 11 s (1,323 k-points, 6 steps) on 16 vCPUs (AMD EPYC).", "Our DFT code, r²SCAN single point with band energies (6 atoms, 525 k-points, bands at 761 k-points): 6 s on 16 vCPUs (AMD EPYC).", "Our DFT code, r²SCAN single point with density of states (6 atoms, 288 k-points, 2,304-point k-mesh for the density of states): 10 s on 16 vCPUs (AMD EPYC).", "Our DFT code, r²SCAN+SOC single point with density of states (6 atoms, 288 k-points, 2,304-point k-mesh for the density of states): 30 s on 16 vCPUs (AMD EPYC).", "Together these used 37 vCPU-minutes."]}}